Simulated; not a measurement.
{"formula": "Rb3Y3USe8", "space_group": "R-3m", "property": "magnetic ground state among collinear orders", "method": {"name": "r²SCAN+rVV10", "program": "dft", "known_error": "On compounds of Ce, Yb and the actinides in our tests, it told rightly whether a magnet has a net moment or is an antiferromagnet in 29 of 41, and gave moments to 30 of 43 that have no magnetic order. Its competing phases and elements may have used any of our builds. Put on one zero, their energies agreed within 0.13 meV per atom in nine of ten, but about one magnetic run in fifty ended in another state."}, "notes": ["The moments are spins alone, and a site's is that within a sphere whose radius is about 0.4 of its atom's shortest bond.", "A partly filled 5f shell has several states in r²SCAN, and a calculation can end in one that is up to 0.1 eV per atom above the lowest, with another gap and another ranking of the magnetic orders.", "The moments on uranium are the spins alone, without the orbital moment, which opposes the spin and is usually as large or larger. The real moments on uranium, and their order, may be quite different, or they may vanish.", "r²SCAN puts the filled 5f levels of uranium too high and the empty ones too low, so the real gap may be much wider than r²SCAN's."], "caution": "Some of these results are doubtful; see the notes after them.", "values": {"magnetic_order": "ferromagnetic", "kind_of_order_is_decided_in_this_method": false, "net_moment_μB_per_formula_unit": 2.0, "magnetisation_T": 0.048, "site_moments_μB": {"U": 2.0}, "list_of_orders": [{"order": "spins opposed in all of the U–U pairs at 8.33 Å, half at 8.35 Å and half at 9.33 Å", "energy_meV_per_magnetic_atom": -0.4}, {"order": "spins opposed in none of the U–U pairs at 8.33 Å, none at 8.35 Å and all at 9.33 Å", "energy_meV_per_magnetic_atom": -0.1}, {"order": "parallel spins", "energy_meV_per_magnetic_atom": 0}, {"order": "spins opposed in none of the U–U pairs at 8.33 Å, all at 8.35 Å and all at 9.33 Å", "energy_meV_per_magnetic_atom": 1.2}]}, "structure": {"cell": {"a": 8.342, "c": 23.988}, "sites": [["Rb", "9d", 0.5, 0, 0.5], ["Y", "9e", 0.5, 0, 0], ["U", "3a", 0, 0, 0], ["Se", "6c", 0, 0, 0.2679], ["Se", "18h", 0.1659, 0.8341, 0.0649]], "relaxed_in": "r²SCAN+rVV10", "starting_structure": "a calculated one from the Alexandria database"}, "ground_state": {"method": "r²SCAN+rVV10", "program": "dft", "energy_above_hull_meV_per_atom": null}, "notes_on_the_results": {"notes": ["By their coarse meshes of k-points, the list's energies can be several meV off.", "The magnetic order is undecided, since the lowest states are too close to rank with confidence. One of them has opposed spins and no net moment, and the values are for another. The spins lie 8.3 Å or more apart and hardly couple, so they would be paramagnetic at all but the lowest temperatures.", "No state is clearly lower than this one, of those found from six collinear starts. The list's distances and energies, per U, are from rougher runs with fewer k-points, on the structure relaxed from parallel spins. With the full k-points, and relaxed only where that promised a gain, the best other state lies 0.3 meV per U lower. That is so slight that parallel spins are shown by convention. The gap depends on the order: in r²SCAN+rVV10 and on the same k-points, another state, with opposed spins and no net moment, has a gap that is 0.14 eV wider. The list leaves out further states.", "An order of the f orbitals strains the crystal by up to 0.2%, which is averaged out in the structure that is given.", "The f electrons can settle in several states here, and a plain start needn't reach the lowest. So after a first relaxation and search of the magnetic orders, the DFT code searched for it, on coarse settings and with no symmetry imposed. The r²SCAN+rVV10 structure and order were then found again, starting from that search's orbitals, which have less symmetry than the structure that is given, as the final ones may. A lower state may still exist, as in a larger cell. The starts and orders that this record tells of are the second search's. Each search of the orbitals was also tried with a negligible U, of 10⁻⁶ eV, which can change where it ends. The crystal isn't compared with competing phases, since their orbitals weren't searched in that way. The ground state wasn't run with spin–orbit coupling."]}}